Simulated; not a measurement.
{"material": "AlN with Si on 18.8% of the cation sites and compensating vacancies on 6.25% of the cation sites, stress-free", "wanted": "its permittivity, stiffness and piezoelectric constants", "series": ["AlN with 9 X on cation sites and 3 cation vacancies, in a cell of 48 formula units, stress-free: the element X changes", "AlN with 3n Si on cation sites and n cation vacancies, in a cell of 48 formula units, stress-free: the number n changes", "Wurtzites with 9 Si on cation sites and 3 cation vacancies, in a cell of 48 formula units, stress-free: the host changes"], "method": "Plane-wave PAW DFT in our DFT code, at 0 K, in a neutral periodic cell of 48 formula units, Al36Si9N48, with a smooth cutoff centred at 570 eV (510 in HSE06). Structures were searched with the learned potential PET-MAD, and relaxed on the forces of r²SCAN+rVV10. The cations are in one fixed quasi-random arrangement. Vacancies and guest anions are on the lowest sites that a search of the stress-free phase found. The cell's a and c are relaxed, and it keeps its hexagonal shape. Values in r²SCAN, PBEsol, LDA and HSE06 are each relaxed again in that functional, on its own lattice. Gaps are between the last filled and the first empty level on four k-points that include Γ, after a search for lower electronic states. Optical permittivities and Born charges are by perturbation theory, on k-points that our DFT code refines. The ions' harmonic response, the stiffness and the Berry phases are by finite differences on the k-point (¼, ¼, ¼), and in HSE06 on those four points.", "definitions": "Permittivities are relative and at fixed strain, stiffnesses are at fixed field, and piezoelectric constants are the proper ones. All are those of one domain, with no part from moving walls, hopping defects or a change of phase. Axis 3 is c, from a cation to the anion that it bonds along c, and the tensors are averaged about it. d33f = e33/C33 and e31f = e31 − e33·C13/C33 are a clamped film's, kt² = e33²/(e33² + ε₀·ε33·C33), and the sound speed is the longitudinal one at open circuit. The effective polar frequency is that at which one vibration with all the Born charges' strength would give the ions' part of the permittivity. The shifts are means along axis 3, for a field or a strain along it, and linearity is tested only there. Coordinations are Hoppe's effective ones.", "known_errors": ["Mean errors of r²SCAN+rVV10 against measurements at room temperature, with marks that were set beforehand: undoped wurtzites' stiffness, 5% on 15 values (mark 10%); undoped wurtzites' piezoelectric constants, 17% on 6 values (mark 20%); undoped wurtzites' static permittivity, 8% on 5 values (mark 15%); AlScN's stiffness, 5% on 14 values (mark 10%) and 8% on 6 changes with doping (mark 50%); AlScN's piezoelectric constants e, 10% on 11 values (mark 20%) and 22% on 2 changes with doping (mark 50%); AlScN's piezoelectric constants d, 13% on 7 values (mark 30%); d33 in wurtzite alloys other than AlScN, 57% on 4 values (mark 30%), which misses; their gain in d33, 37% on 6 changes with doping (mark 50%); AlN alloys' coupling, 36% on 7 values (mark 30%) and 65% on 2 changes with doping (mark 50%), which misses; AlN alloys' sound speed, 6% on 5 values (mark 7%) and 20% on 3 changes with doping (mark 50%); AlN alloys' static permittivity, 19% on 8 values (mark 20%); wurtzites' optical permittivity, 12% on 11 values (mark 10%) and 37% on 5 changes with doping (mark 50%), which misses.", "For AlN and its alloys alone, the sizes were off by these amounts: static permittivity −35 to +15% (9 values); constants e −13 to +24% (14 values); constants d −22 to +28% (9 values); coupling −4 to +94% (7 values); stiffness −16 to +14% (19 values); optical permittivity −6 to −3% (3 values).", "Most alloys' measured values are films' or resonators', and laboratories differ by up to about half, so that error may not all be the method's. Strained films, GaN's piezoelectric constants and hosts other than AlN, GaN and ZnO weren't checked against measurements.", "Against denser k-meshes, in three alloys, the semilocal permittivities, stiffnesses and e33 moved by 0.2% at most, and the shears' e by under 2%.", "In 8 polar cells VASP, along our DFT code's patterns of shifts, differed on average by 12.6% in the ions' part of ε33, 1.2% in e33 and 0.3% in C33.", "In 12 nitride alloys, the standard deviation between two or three quasi-random arrangements was 0 to 8% in e33, 1 to 12% in d33f and 0 to 5% in ε33."], "phases": {"wurtzite": {"static_permittivity_33": {"r²SCAN+rVV10": 9.74, "r²SCAN": 9.76, "PBEsol": 10.49, "LDA": 10.26, "HSE06": 9.76}, "static_permittivity_11": {"r²SCAN+rVV10": 7.95, "r²SCAN": 7.96, "PBEsol": 8.48, "LDA": 8.29, "HSE06": 7.9}, "optical_permittivity_33": {"r²SCAN+rVV10": 4.36, "r²SCAN": 4.34, "PBEsol": 4.75, "LDA": 4.66, "HSE06": 4.27}, "optical_permittivity_11": {"r²SCAN+rVV10": 4.19, "r²SCAN": 4.17, "PBEsol": 4.54, "LDA": 4.46, "HSE06": 4.11}, "e33_C_per_m2": {"r²SCAN+rVV10": 1.51, "r²SCAN": 1.46, "PBEsol": 1.6, "LDA": 1.66, "HSE06": 1.53}, "e31_C_per_m2": {"r²SCAN+rVV10": -0.59, "r²SCAN": -0.57, "PBEsol": -0.64, "LDA": -0.67, "HSE06": -0.6}, "e15_C_per_m2": {"r²SCAN+rVV10": -0.3, "r²SCAN": -0.28, "PBEsol": -0.33, "LDA": -0.34, "HSE06": -0.3}, "d33_pm_per_V": {"r²SCAN+rVV10": 5.6, "r²SCAN": 5.3, "PBEsol": 6.6, "LDA": 6.6, "HSE06": 5.7}, "d31_pm_per_V": {"r²SCAN+rVV10": -2.2, "r²SCAN": -2.2, "PBEsol": -2.7, "LDA": -2.7, "HSE06": -2.3}, "d15_pm_per_V": {"r²SCAN+rVV10": -2.6, "r²SCAN": -2.5, "PBEsol": -3.1, "LDA": -3.2, "HSE06": -2.6}, "d33f_pm_per_V": {"r²SCAN+rVV10": 4.3, "r²SCAN": 4.15, "PBEsol": 4.99, "LDA": 4.97, "HSE06": 4.38}, "e31f_C_per_m2": {"r²SCAN+rVV10": -1.02, "r²SCAN": -0.98, "PBEsol": -1.12, "LDA": -1.17, "HSE06": -1.04}, "thickness_coupling_kt2_percent": {"r²SCAN+rVV10": 7.0, "r²SCAN": 6.5, "PBEsol": 7.9, "LDA": 8.3, "HSE06": 7.2}, "C33_GPa": {"r²SCAN+rVV10": 352, "r²SCAN": 352, "PBEsol": 321, "LDA": 334, "HSE06": 348}, "C11_GPa": {"r²SCAN+rVV10": 381, "r²SCAN": 380, "PBEsol": 351, "LDA": 367, "HSE06": 380}, "C12_GPa": {"r²SCAN+rVV10": 129, "r²SCAN": 126, "PBEsol": 123, "LDA": 130, "HSE06": 129}, "C13_GPa": {"r²SCAN+rVV10": 99, "r²SCAN": 97, "PBEsol": 97, "LDA": 103, "HSE06": 101}, "C44_GPa": {"r²SCAN+rVV10": 115, "r²SCAN": 115, "PBEsol": 104, "LDA": 108, "HSE06": 115}, "sound_speed_along_c_km_per_s": {"r²SCAN+rVV10": 10.8, "r²SCAN": 10.8, "PBEsol": 10.4, "LDA": 10.53, "HSE06": 10.76}, "gap_eV": {"r²SCAN+rVV10": 3.83, "r²SCAN": 3.83, "PBEsol": 3.15, "LDA": 3.4, "HSE06": 4.63}, "lattice_constants_A": {"r²SCAN+rVV10": [3.075, 4.941], "r²SCAN": [3.079, 4.948], "PBEsol": [3.085, 4.951], "LDA": [3.061, 4.914], "HSE06": [3.077, 4.937]}, "what_explains_them_in_r²SCAN+rVV10": {"c_over_a": 1.607, "mean_u": 0.3827, "least_and_most_buckling_of_a_column_A": [0.33, 0.74], "volume_per_cation_site_A3": 20.23, "density_g_per_cm3": 3.243, "by_element": {"Al": {"coordination": 3.9, "bond_A": 1.882, "bader_charge_e": 2.5, "born_charge_11_33_e": [2.57, 2.74], "shift_against_N_pm_per_MV_per_cm": 0.25, "shift_against_N_pm_per_percent_of_strain": 1.03}, "Si": {"coordination": 3.8, "bond_A": 1.752, "bader_charge_e": 3.16, "born_charge_11_33_e": [3.07, 3.14], "shift_against_N_pm_per_MV_per_cm": 0.16, "shift_against_N_pm_per_percent_of_strain": 0.48}, "N": {"coordination": 3.6, "bond_A": 1.848, "bader_charge_e": -2.47, "born_charge_11_33_e": [-2.5, -2.64]}}, "largest_shear_stress_that_the_held_shape_leaves_GPa": 0.8, "vacancies'_and_guest_anions'_sites": [{"what": "cation vacancy", "bonded_sites": ["N", "N", "N", "N"], "nearest_dopant_A": 3.0, "nearest_vacancy_A": 4.3}, {"what": "cation vacancy", "bonded_sites": ["N", "N", "N", "N"], "nearest_dopant_A": 3.0, "nearest_vacancy_A": 4.3}, {"what": "cation vacancy", "bonded_sites": ["N", "N", "N", "N"], "nearest_dopant_A": 3.0, "nearest_vacancy_A": 5.3}], "effective_polar_frequency_11_33_per_cm": [674, 594], "ions'_part_of_the_permittivity_33": {"linear": 5.38, "between fields of ±1 MV/cm": 5.38}, "with_the_ions_clamped": {"e33_C_per_m2": -0.43, "C33_GPa": 495}, "ions'_part_of_e33_C_per_m2": {"linear": 1.94, "between strains of ±0.5%": 1.95}}}}, "changes": {"from": "AlN, stress-free", "the wurtzite phase's static permittivity along c": {"r²SCAN+rVV10": 0.59, "r²SCAN": 0.59, "PBEsol": 0.7, "LDA": 0.73, "HSE06": 0.61, "methods_agree_on_the_sign": "yes"}, "the wurtzite phase's e33, in C/m²": {"r²SCAN+rVV10": 0.0, "r²SCAN": 0.0, "PBEsol": 0.01, "LDA": 0.02, "HSE06": 0.0, "methods_agree_on_the_sign": "too close to tell"}, "the wurtzite phase's d33 with its plane clamped, in pm/V": {"r²SCAN+rVV10": 0.38, "r²SCAN": 0.34, "PBEsol": 0.51, "LDA": 0.54, "HSE06": 0.36, "methods_agree_on_the_sign": "yes"}, "the wurtzite phase's thickness coupling kt², in %": {"r²SCAN+rVV10": 0.2, "r²SCAN": 0.1, "PBEsol": 0.3, "LDA": 0.4, "HSE06": 0.1, "methods_agree_on_the_sign": "too close to tell"}, "the wurtzite phase's C33, in GPa": {"r²SCAN+rVV10": -32, "r²SCAN": -32, "PBEsol": -33, "LDA": -37, "HSE06": -33, "methods_agree_on_the_sign": "yes"}}, "r²SCAN+rVV10_structure_of_the_wurtzite_phase": {"cell_A": [[9.225, 0.0, 0.0], [0.0, 10.652, 0.0], [0.0, 0.0, 9.881]], "fractional_positions": {"Al": "0.0062 0.9959 0.0022; 0.1661 0.2489 0.0038; 0.0012 0.1636 0.2511; 0.1647 0.4180 0.2537; 0.0014 0.9989 0.5000; 0.1671 0.2492 0.5006; 0.9996 0.1640 0.7522; 0.1617 0.4169 0.7508; 0.9970 0.5039 0.9973; 0.0017 0.6684 0.2465; 0.1791 0.9138 0.2442; 0.9940 0.5033 0.5004; 0.1699 0.7475 0.4879; 0.9997 0.6671 0.7564; 0.1694 0.9132 0.7540; 0.5001 0.2488 0.0021; 0.3371 0.1631 0.2493; 0.5021 0.4204 0.2561; 0.5010 0.2524 0.5000; 0.3310 0.1678 0.7519; 0.3278 0.5064 0.9974; 0.4927 0.7508 0.0037; 0.5029 0.7503 0.4926; 0.4988 0.9174 0.7413; 0.8336 0.2495 0.0021; 0.6652 0.1668 0.2495; 0.6620 0.9986 0.4959; 0.8336 0.2521 0.4975; 0.6681 0.1673 0.7488; 0.8294 0.4172 0.7499; 0.6675 0.5046 0.9916; 0.8316 0.7490 0.9982; 0.8283 0.9167 0.2492; 0.8295 0.7489 0.4969; 0.6642 0.6641 0.7511; 0.8306 0.9159 0.7479", "Si": "0.3302 0.0021 0.0040; 0.3362 0.9981 0.5020; 0.5044 0.4193 0.7531; 0.3361 0.6624 0.2499; 0.3386 0.4957 0.4983; 0.3364 0.6689 0.7523; 0.6672 0.0020 0.0052; 0.8371 0.4176 0.2559; 0.6644 0.6669 0.2550", "N": "0.0028 0.9936 0.1935; 0.1679 0.2527 0.1959; 0.0024 0.1650 0.4418; 0.1744 0.4235 0.4488; 0.0011 0.9958 0.6917; 0.1667 0.2509 0.6916; 0.9987 0.1660 0.9442; 0.1660 0.4156 0.9406; 0.9927 0.4969 0.1924; 0.1810 0.7424 0.2224; 0.9984 0.6684 0.4400; 0.1788 0.9215 0.4449; 0.9979 0.5001 0.6898; 0.1793 0.7423 0.6865; 0.9857 0.6631 0.9387; 0.1799 0.9358 0.9355; 0.3240 0.0091 0.1740; 0.5010 0.2553 0.1906; 0.3343 0.1560 0.4455; 0.4752 0.4103 0.4385; 0.3310 0.0039 0.6831; 0.4980 0.2609 0.6958; 0.3364 0.1623 0.9422; 0.4943 0.4136 0.9346; 0.3300 0.5053 0.1906; 0.4986 0.7177 0.1898; 0.3389 0.6517 0.4366; 0.4885 0.9197 0.4639; 0.3412 0.5029 0.6852; 0.4914 0.7451 0.6886; 0.3484 0.6595 0.9203; 0.4997 0.9273 0.9435; 0.6838 0.0116 0.1745; 0.8334 0.2606 0.1937; 0.6651 0.1675 0.4404; 0.8519 0.4086 0.4254; 0.6657 0.0022 0.6899; 0.8339 0.2496 0.6898; 0.6655 0.1594 0.9413; 0.8315 0.4128 0.9419; 0.6783 0.5021 0.1951; 0.8225 0.7454 0.1915; 0.6659 0.6819 0.4245; 0.8335 0.9190 0.4399; 0.6566 0.4959 0.7147; 0.8301 0.7494 0.6881; 0.6615 0.6735 0.9417; 0.8230 0.9217 0.9414"}}, "run_times": ["one phase's search with PET-MAD, and its r²SCAN+rVV10 relaxations in our DFT code, 2 runs (93 atoms): 611 to 1,578 s each on 8 vCPUs (AMD EPYC).", "r²SCAN+rVV10 relaxations and responses to fields and strains, for 1 phase, in our DFT code (93 atoms): 681 s on 16 vCPUs (AMD EPYC).", "the phases relaxed again in r²SCAN, in our DFT code, with steps from PET-MAD (93 atoms): 49 s on 8 vCPUs (AMD EPYC).", "r²SCAN relaxations and responses to fields and strains, for 1 phase, in our DFT code (93 atoms): 426 s on 16 vCPUs (AMD EPYC).", "the phases relaxed again in PBEsol, in our DFT code, with steps from PET-MAD (93 atoms): 42 s on 8 vCPUs (AMD EPYC).", "PBEsol relaxations and responses to fields and strains, for 1 phase, in our DFT code (93 atoms): 421 s on 16 vCPUs (AMD EPYC).", "the phases relaxed again in LDA, in our DFT code, with steps from PET-MAD (93 atoms): 38 s on 8 vCPUs (AMD EPYC).", "LDA relaxations and responses to fields and strains, for 1 phase, in our DFT code (93 atoms): 340 s on 16 vCPUs (AMD EPYC).", "HSE06 relaxations and responses to fields and strains, for 1 phase, in our DFT code (93 atoms): 121 s on one H200."]}